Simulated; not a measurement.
{"formula": "Ti4VCo5", "space_group": "P4/mmm", "property": "Bader charges", "method": {"name": "r²SCAN, with Bader's analysis of the density", "program": "our DFT code", "known_error": "In our tests on over 100 crystals, our DFT code's and VASP's mean charges of an element differed by 0.01 e in the median, and by about 0.3 e at most, in perchlorates, where our DFT code's match a calculation with all the electrons."}, "notes": ["Sites are numbered by element in the order of the structure's list, and are given only where an element's atoms differ by 0.05 e or more.", "A Bader charge is not an oxidation state: in a salt it's usually smaller, and in an alloy it also counts how the atoms share the space.", "Our own script averages the atoms' charges, and gives any maximum of the density on a bond between two like atoms of a non-metal or metalloid to those atoms.", "Electrons between the atoms, as in an electride, count as an atom's unless the density has a maximum there.", "The remaining notes are on the crystal's structure and ground state.", "r²SCAN puts the magnetic metals Cr, Fe and Co too low in energy beside many of their compounds, so one that has been made can seem unstable, most of all where that element is among its competing phases.", "r²SCAN can give a metal moments that are too large, or that the real one lacks, and can choose the wrong order."], "values": {"mean_charges_e": {"Ti": 1.32, "V": 0.87, "Co": -1.23}, "charges_of_unlike_sites_e": {"Co1": -1.31, "Co2": -1.11, "Co3": -1.32}, "mean_basin_volumes_Å3": {"Ti": 9.8, "V": 10.7, "Co": 16.2}}, "structure": {"cell": {"a": 2.974, "c": 14.784}, "sites": [["Ti", "2g", 0, 0, 0.1951], ["Ti", "2g", 0, 0, 0.3984], ["V", "1a", 0, 0, 0], ["Co", "1d", 0.5, 0.5, 0.5], ["Co", "2h", 0.5, 0.5, 0.0967], ["Co", "2h", 0.5, 0.5, 0.2974]], "relaxed_in": "r²SCAN", "starting_structure": "a calculated one from the Alexandria database"}, "ground_state": {"method": "r²SCAN", "program": "our DFT code", "energy_above_hull_meV_per_atom": 3, "magnetic_order": "ferromagnetic"}, "run_times": {"this_property": ["Our DFT code, r²SCAN single point with Bader charges (10 atoms, 676 k-points, spin-polarised): 96 s on 4 vCPUs (AMD EPYC)."]}}